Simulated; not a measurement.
{"formula": "YNi3Al9", "space_group": "R32", "property": "optical response and colour of a metal", "method": {"name": "r²SCAN", "program": "dft", "known_error": "In our tests on 21 metals, its reflectance near 633 nm missed the measured one by 4 percentage points in the median, but by 19 to 28 in copper, TiN and AuAl₂, and in an earlier test by 38 in VN."}, "notes": ["The spectrum is that of independent particles, without local fields or spin–orbit coupling. The free electrons' damping isn't calculated, but taken as 0.1 eV. The transitions between bands are smeared by 0.1 eV, and their lifetimes, which would smooth peaks and dips, are left out.", "A reflectance is a flat surface's at normal incidence, and the colour is that of its mirror reflection in daylight. They and ε are means over polarisations. The film is free-standing and has that mean ε, and the sunlight is AM1.5G. The sphere is far smaller than the wavelength, and a value for a range is a mean over photon energy.", "The lowest plasmon is taken as the first energy at which ε₁ rises through zero with an ε₂ under 2, or under 5 if that zero is sharp. The strongest peak of energy loss can lie far higher. Over 8 eV ε₁ often grazes zero, so the plasmon can be many eV wide, and another zero could have counted. Its energy hasn't been tested against measurement."], "values": {"unscreened_plasma_energy_of_free_electrons_eV": 3.39, "least_unscreened_plasma_energy_over_polarisations_eV": 3.19, "polarisation_of_plasmon_and_onset": "none, as they are those of the mean ε", "lowest_plasmon_eV": 16.19, "interband_onset_eV": null, "reflectance_percent": {"450 nm": 56, "550 nm": 52, "633 nm": 49, "650 nm": 49}, "permittivity_at_633_nm": {"ε1": 12, "ε2": 21}, "interband_ε2": {"0.5 eV": 25, "0.75 eV": 13, "1 eV": 17, "1.25 eV": 20, "1.5 eV": 23, "2 eV": 21, "3 eV": 24, "5 eV": 8.4}, "colour_CIELAB": {"L*": 77, "a*": -1, "b*": -4, "C*": 4}, "sunlight_absorbed_by_an_opaque_piece_percent": 48, "daylight_through_a_10_nm_film_percent": 18, "width_of_hyperbolic_range_eV": 0.0, "absorption_of_a_small_sphere_in_water_um2_per_um3": {"400 to 700 nm": 8.8, "700 to 1350 nm": 4.1}, "mean_interband_ε2_from_800_to_2500_nm": 18}, "structure": {"cell": {"a": 7.246, "c": 27.262}, "sites": [["Y", "6c", 0, 0, 0.1669], ["Ni", "18f", 0, 0.3397, 0.582], ["Al", "6c", 0, 0, 0.0519], ["Al", "6c", 0, 0, 0.2818], ["Al", "6c", 0, 0, 0.3869], ["Al", "9d", 0.3341, 0, 0], ["Al", "9e", 0.208, 0, 0.5], ["Al", "18f", 0, 0.6708, 0.432]], "relaxed_in": "r²SCAN", "starting_structure": "a calculated one from the Open Quantum Materials Database"}, "ground_state": {"method": "r²SCAN", "program": "dft", "energy_above_hull_meV_per_atom": 0, "magnetic_order": "none"}, "notes_on_the_results": {"notes": ["The free electrons' plasma energy is 3.39 eV (3.5 across c and 3.2 along c). The mean ε₁ first rises through zero at 0.75 eV, but with an ε₂ of 16 that is too damped to count as a plasmon. The lowest zero that is sharp, or has little loss, is the plasmon at 16.19 eV.", "Up to 8 eV, the mean ε₂ of the transitions between bands has a local peak of 26 at 2.6 eV. It is already over 1 at 0.3 eV, the lowest energy that is looked at, so no onset is given. A clear window, in which it stays under 1 just above the plasmon, is looked for only where the plasmon lies under 5 eV.", "At 633 nm, depending on the polarisation, it reflects 48% across c and 52% along c, a contrast of 5 points by the unrounded values.", "Between 0.5 and 5 eV, a small sphere of it in water absorbs with its most prominent peak at 0.75 eV, where its cross-section for each volume is 4.6 μm² per μm³ and ε is −1.9 + 17i for the polarisation that absorbs most. By 5 eV that cross-section has risen further, to 57. The sphere's plasmon needs ε₁ near −3.5 and a small ε₂.", "From 2.83 eV to 3.09 eV, ε₁ is negative for one polarisation and positive for another, and that is the widest of several such stretches. But to count as hyperbolic it has to be larger in size than ε₂ in both, and no such range is 0.05 eV wide. Within that stretch it comes nearest at 2.99 eV, where ε is 1.8 + 25i across c and −1.7 + 25i along c."]}, "run_times": {"this_property": ["r²SCAN single point with independent-particle optics (26 atoms, 196 k-points, 164 empty bands): 40 min on 16 vCPUs (AMD EPYC)."]}}